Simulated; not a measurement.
{"formula": "Na2HoSbS4", "space_group": "P2/m", "property": "effective masses", "method": {"name": "r²SCAN without spin–orbit coupling or phonons, as the bare bands' conductivity masses, averaged over each edge's carriers at 300 K", "program": "Our DFT code and BoltzTraP2 26.3.1", "known_error": "We have no test with 4f electrons in the core, and in our tests against HSE06 with spin–orbit coupling, r²SCAN's mean masses were 8% off for the electrons of 12 semiconductors and 13% off for the holes of nine, which were mostly too light."}, "notes": ["A carrier's mass is the harmonic mean over directions.", "The distance to the next band is the least at one k-point, among the states within 0.1 eV of the edge.", "Spin–orbit coupling on its heavy atoms can change the masses markedly.", "Real 4f levels, which are left out, can lie within the gap, and then take the place of a band edge.", "Coordinates of k are in the reciprocal axes of the conventional cell.", "The remaining notes are on the crystal's structure and ground state.", "Ho is calculated as trivalent, with its 4f electrons held in the core, so their moment and levels are left out. Its PAW file is pslibrary's, regenerated with an added f projector that was set by agreement with VASP.", "The gap in r²SCAN is typically 20 to 30% too narrow, by our tests.", "The ground state's values with spin–orbit coupling are our DFT code's without it, plus the changes that VASP finds in r²SCAN, since our DFT code can't add it with our PAW files that hold 4f electrons in the core."], "values": {"electron_mass_mₑ": 0.42, "electron_masses_by_direction_mₑ": {"along b": 0.22, "at 2° from a": 0.49, "at 2° from the normal to the ab plane": 1.9}, "electron_density_of_states_mass_mₑ": 0.71, "effective_density_of_conduction_states_at_300_K_per_cm3": 1.5e+19, "conduction_bottom_at": "zone-boundary point k = (0, 0, 0.5)", "distance_to_the_next_conduction_band_eV": 0.55, "hole_mass_mₑ": 0.59, "hole_masses_by_direction_mₑ": {"at 6° from a": 0.26, "along b": 1.5, "at 6° from the normal to the ab plane": 1.6}, "hole_density_of_states_mass_mₑ": 0.89, "effective_density_of_valence_states_at_300_K_per_cm3": 2.1e+19, "valence_top_at": "zone-boundary point k = (0, 0.5, 0)", "distance_to_the_next_valence_band_eV": 1.54}, "structure": {"cell": {"a": 6.901, "b": 3.955, "c": 7.002, "beta": 108.98}, "sites": [["Na", "1a", 0, 0, 0], ["Na", "1e", 0.5, 0.5, 0], ["Ho", "1f", 0, 0.5, 0.5], ["Sb", "1g", 0.5, 0, 0.5], ["S", "2m", 0.2406, 0, 0.7271], ["S", "2n", 0.2528, 0.5, 0.2698]], "relaxed_in": "r²SCAN", "starting_structure": "a calculated one from the Alexandria database"}, "ground_state": {"method": "r²SCAN", "program": "our DFT code", "energy_above_hull_meV_per_atom": 29, "magnetic_order_without_4f_moments": "none"}, "run_times": {"this_property": ["Our DFT code, r²SCAN single point with band energies (8 atoms, 54 k-points, bands at 91 k-points): 15 s on 4 vCPUs (AMD EPYC).", "Our DFT code, r²SCAN single point with band energies, 4 runs (8 atoms, 54 k-points): from 4 s (bands at 257 k-points) to 7 s (bands at 320 k-points) on 16 vCPUs, summing to 22 s.", "BoltzTraP2, band interpolation and Boltzmann transport (8 atoms, 2 bands, 593 irreducible k-points): 7 s on 4 vCPUs (AMD EPYC).", "Together these used 7.3 vCPU-minutes."]}}